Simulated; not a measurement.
{"subject": "Segregation of Ni in place of Mo to the (112)[1-10] symmetric tilt boundary of MoSi2 (C11b)", "series": ["Guests in place of Mo at the (112)[1-10] symmetric tilt boundary of MoSi2 (C11b), in which the guest changes", "Ni in place of Mo at the grain boundaries of MoSi2 (C11b), in which the boundary changes"], "method": "Plane-wave PAW r²SCAN, at a cutoff of 480 eV, with no spin–orbit coupling, zero-point energy or entropy. The periodic cell has 168 sites and one guest for every 0.82 nm² of the boundary, 9.1 Å from its images. Its size is fixed, and its second boundary, whose atoms are held, is 14.1 Å away. The learned potential PET-MAD proposed forms at the boundary from 24 starts. r²SCAN relaxed 2 of those forms, mostly the likeliest to be lowest. The perfect crystal, in a cell of 81 sites, was searched likewise. Throughout, the perfect crystal included, the guest replaces one Mo atom. It may prefer another sort of site, which isn't compared here. A guest beside a vacancy wasn't tried, and a large one may lie lower there. Relaxations ran to 0.015 eV/Å, looser than the program's default, on 5 k-points with a Gaussian smearing of 0.25 eV. Each energy is a single point on 24 k-points, at a smearing of 0.15 eV, with a search for lower electronic states, extrapolated to no smearing. In those the program solves a few k-points and interpolates to the rest, which isn't its default, and the search's trials take a coarser mesh. The other cells' meshes are about as dense. The other methods are such single points on r²SCAN's lowest structures, scaled to their own volume of MoSi2: PBEsol (360 eV, lengths × 0.9978) and RPBE (360 eV, lengths × 1.0101). Neighbours are an element's atoms up to 1.25 times as far as its nearest. A Bader charge is left out where the program warned that the basins are ill-defined. A segregation energy is a form's energy less that of the guest's lowest form in the perfect crystal, so a negative one means that the boundary binds it. The perfect crystal's lowest form was also relaxed in r²SCAN in a cell of 432 sites. That changes its lowest energy by +0.04 eV in r²SCAN, +0.04 eV in PBEsol and +0.04 eV in RPBE, and the segregation energies count from there. Whether the guest would dissolve or precipitate isn't tested.", "known_errors": "In our tests on 6 cases in conducting compounds, twice the area moved the lowest segregation energy by 0.03 eV on average (3% of the mean size, and at most 0.05 eV), and the change in the work of separation by 0.02 eV on average (2% of the mean size, and at most 0.03 eV). Harder searches on other potentials found a form over 0.05 eV lower, in the bulk or at the boundary, in 1 of 20 random cases, and on the faces in 1 of 20. The wider cells were of NiAl, RuAl and TiN, the searches were in those, ZrN and TaN, and neither had a silicide or an antisite. In MoSi2 and WSi2 a defect's energy can converge slowly with the cell's size. So a weak binding's sign may differ at a lower coverage. ", "lab_check": "Too few measurements could be compared to pass or fail our segregation energies in conducting compounds. Against the only one, a loosely measured free energy in NiAl, r²SCAN bound the guest too strongly, by 438% of the measured size.", "clean_boundary": {"method": "r²SCAN", "crystal": "C11b", "disorientation_deg": 60.05, "energy_J_m2": 1.623, "excess_volume_A": 0.39, "work_of_separation_J_m2": 3.45, "roomiest_hole_radius_A": 2.3, "roomiest_hole_radius_in_the_bulk_A": 1.73, "repeat_in_coincidence_cells": 1, "found_by": "A search of 1,605 trials on interatomic potentials, ranked by the learned PET-MAD, varied the grains' slide, the boundary's number of atoms and its repeat, at the crystal's composition. r²SCAN relaxed the lowest candidates, and this is the lowest of those that ended soundly, or the simplest that ties with it."}, "in_the_perfect_crystal": [{"form": "in place of Mo", "r²SCAN": {"site_without_the_guest": {"neighbours": "10 Si at a mean 2.60 Å and 4 Mo at a mean 3.20 Å", "Voronoi_volume_A3": 13.3}, "guest_to_neighbours_A": {"Si": [2.57, 2.57, 2.57, 2.57, 2.58, 2.58, 2.58, 2.58, 2.64, 2.64], "Mo": [3.22, 3.22, 3.23, 3.24]}, "guest_Voronoi_volume_A3": 13.0, "largest_move_of_the_host_A": 0.03, "guest_Bader_charge_e": -0.16}}], "at_the_boundary": [{"form": "in place of Mo, 2.2 Å from the plane (the tightest site)", "such_places_per_nm2": 9.78, "r²SCAN": {"site_without_the_guest": {"neighbours": "9 Si at a mean 2.59 Å and 4 Mo at a mean 3.27 Å", "Voronoi_volume_A3": 14.5}, "guest_to_neighbours_A": {"Si": [2.37, 2.41, 2.42, 2.48, 2.58, 2.58, 2.67, 2.67, 2.67], "Mo": [2.96, 2.97, 3.67, 3.67]}, "guest_Voronoi_volume_A3": 13.4, "largest_move_of_the_host_A": 0.26, "guest_Bader_charge_e": -0.3, "segregation_energy_eV": -0.78}}, {"form": "in place of Mo, on the plane (the roomiest site)", "such_places_per_nm2": 4.89, "r²SCAN": {"site_without_the_guest": {"neighbours": "10 Si at a mean 2.69 Å and 4 Mo at a mean 3.37 Å", "Voronoi_volume_A3": 15.6}, "guest_off_that_site_A": 0.4, "guest_to_neighbours_A": {"Si": [2.44, 2.45, 2.6, 2.61, 2.61, 2.62, 2.75, 2.77, 3.04, 3.05], "Mo": [3.17, 3.18, 3.72, 3.73]}, "guest_Voronoi_volume_A3": 15.3, "largest_move_of_the_host_A": 0.08, "segregation_energy_eV": 0.06}}], "lowest_form": {"segregation_energy_eV": {"r²SCAN": -0.78, "PBEsol": -0.66, "RPBE": -0.6}, "agreement": "The methods agree on the sign. In r²SCAN, PBEsol and RPBE the boundary binds the guest. They span 0.18 eV, or 23% of the largest."}, "cohesion": {"method": "The cell is parted at the weakest cut that was found for the clean boundary (others may be as weak) by 13 Å of vacuum, with a dipole correction, and relaxed. The change in the work of separation is the guest's energy on the faces less that in its lowest form at the boundary (Rice and Wang's measure), so a positive one strengthens it and a negative one embrittles it. This is ideal brittle parting, with no plasticity, and it matters only as far as the guest gathers there. r²SCAN relaxed 1 of the potential's forms on the faces.", "lab_check": "Too few measurements could be compared to pass or fail our changes to cohesion in conducting compounds. r²SCAN had the right sign for 0 of 2 guests that mechanical tests find to strengthen NiAl's boundaries, or for 2 of 2 with the guest left where the cut finds it. No other compound was checked.", "with_the_guest_in_its_lowest_form_on_or_just_under_either_face": {"form": "in place of Mo, 1.1 Å beneath the outermost plane of a face that ends in Si, though open to the vacuum", "r²SCAN": {"site_without_the_guest": {"neighbours": "7 Si at a mean 2.55 Å and 2 Mo at a mean 3.15 Å"}, "guest_off_that_site_A": 0.35, "guest_to_neighbours_A": {"Si": [2.27, 2.37, 2.44, 2.47, 2.47, 2.55, 2.55], "Mo": [2.92, 2.92]}, "largest_move_of_the_host_A": 0.22, "guest_Bader_charge_e": -0.46, "change_in_work_function_eV": 0.13, "segregation_energy_eV": -2.47}, "change_in_work_of_separation_eV_per_guest": {"r²SCAN": -1.69, "PBEsol": -1.74, "RPBE": -1.59}, "at_this_coverage": {"r²SCAN": {"J_m2": -0.33, "percent_of_the_clean_work": -9.6}}, "agreement": "The methods agree on the sign. In r²SCAN, PBEsol and RPBE it lowers the work of separation of the boundary. They span 0.15 eV, or 9% of the largest."}, "with_the_guest_left_where_that_cut_finds_it": "the same form"}, "structure": {"about": "The lowest form at the boundary, relaxed in r²SCAN, in Å, from the guest outwards. The boundary is normal to z.", "cell": [[9.056, 0.0, 0.0], [4.528, 9.035, 0.0], [0.0, 0.0, 28.2]], "atoms": "Ni 0.00 0.00 0.00; Si 0.00 0.09 -2.37; Si 0.00 2.08 1.23; Si 0.00 -2.14 -1.14; Si 0.00 -2.12 1.29; Si -2.24 1.25 -0.27; Si 2.25 1.25 -0.27; Si 0.00 2.42 -1.12; Si -2.27 -0.88 1.10; Si 2.27 -0.88 1.10; Mo -2.25 -0.99 -1.65; Mo 2.25 -0.99 -1.65; Mo -2.36 1.36 2.46; Mo 2.37 1.36 2.46; Si -2.27 1.27 -2.97; Si 2.27 1.27 -2.97; Si -2.27 -3.24 -0.30; Si 2.27 -3.24 -0.30; Si 0.00 -2.16 3.56; Si 0.00 2.34 3.51; Mo 0.00 -2.13 -3.65; Mo 0.00 2.38 -3.62; Mo 0.00 -4.34 0.24; Si -2.26 3.61 1.12; Si 2.26 3.61 1.12; Mo -2.25 3.50 -1.64; Mo 2.26 3.50 -1.64; Si -2.27 -0.88 3.78; Si 2.27 -0.88 3.78; Mo 4.53 0.14 0.24; Mo -2.25 -3.17 2.42; Mo 2.25 -3.17 2.42; Mo 0.00 0.15 4.63; Si -2.26 -1.01 -4.27; Si 2.27 -1.01 -4.27; Si -2.26 -3.25 -2.97; Si 2.27 -3.25 -2.97; Si 0.00 -4.40 -2.30; Si 0.00 0.14 -4.97; Si 4.53 0.13 -2.30; Si -4.53 -2.13 -1.10; Si -4.53 -2.20 1.31; Si 4.53 2.39 -1.11; Si 4.53 2.35 1.31; Si -2.26 3.63 3.77; Si 2.27 3.63 3.77; Si -2.27 1.29 5.18; Si 2.27 1.29 5.18; Si -2.27 3.50 -4.26; Si 2.27 3.50 -4.26; Mo -2.26 1.26 -5.57; Mo 2.26 1.26 -5.57; Si -4.53 -2.16 3.57; Mo -4.53 -2.13 -3.63; Si 4.53 2.33 3.58; Mo 4.53 2.39 -3.64; Mo -4.53 -4.41 0.24; Si 0.00 -2.11 5.99; Mo 0.00 -4.36 4.63; Si 0.00 2.40 5.97; Mo 4.53 0.14 4.66; Si -2.26 -3.23 5.18; Si 2.26 -3.23 5.18; Si 0.00 -2.15 -6.25; Si 0.00 -4.38 -4.96; Si 0.00 2.37 -6.25; Si -4.53 -4.38 -2.29; Si 4.53 0.14 -4.96; Mo -2.27 -3.26 -5.57; Mo 2.27 -3.26 -5.57; Mo -2.26 -0.98 6.53; Mo 2.26 -0.98 6.53; Si 0.00 0.14 7.17; Si -2.26 -0.99 -6.92; Si 2.27 -0.99 -6.92; Mo 0.00 0.13 -7.57; Mo -2.26 3.54 6.52; Mo 2.26 3.54 6.52; Si -4.53 -2.12 5.99; Mo -4.53 -4.37 4.61; Si 4.53 2.41 6.00; Si -4.53 -2.14 -6.25; Si -4.53 -4.38 -4.96; Si 4.53 2.37 -6.25; Si -2.26 3.52 -6.92; Si 2.26 3.52 -6.92; Si -2.26 1.29 7.84; Si 2.26 1.29 7.84; Si 0.00 -4.38 7.18; Si 4.53 0.14 7.19; Si -2.26 1.26 -8.11; Si 2.27 1.26 -8.11; Mo 0.00 -4.39 -7.57; Si -2.26 -3.23 7.84; Si 2.27 -3.23 7.84; Mo 0.00 -2.12 8.52; Mo 4.53 0.13 -7.57; Mo 0.00 2.40 8.52; Si -2.26 -3.26 -8.11; Si 2.27 -3.26 -8.11; Si 0.00 -2.14 -8.92; Si 0.00 2.38 -8.92; Si -2.26 -1.00 9.14; Si 2.26 -1.00 9.14; Si -4.53 -4.38 7.17; Mo -2.26 -1.00 -9.46; Mo 2.27 -1.00 -9.46; Si 0.00 0.15 9.83; Mo -4.53 -4.39 -7.57; Mo -4.53 -2.12 8.52; Mo 4.53 2.40 8.52; Si -2.26 3.52 9.14; Si 2.27 3.52 9.14; Si -4.53 -2.14 -8.92; Si 4.53 2.38 -8.92; Si 0.00 0.04 -10.32; Mo -2.26 3.51 -9.46; Mo 2.27 3.51 -9.46; Si 0.00 -4.37 9.83; Mo -2.26 1.27 10.45; Mo 2.27 1.27 10.45; Si 4.53 0.15 9.83; Si -2.26 1.32 -10.53; Si 2.27 1.32 -10.53; Mo -2.26 -3.25 10.45; Mo 2.27 -3.25 10.45; Si -2.26 -3.20 -10.53; Si 2.27 -3.20 -10.53; Si 0.00 -4.48 -10.32; Si 4.53 0.04 -10.32; Si 0.00 -2.13 11.12; Si 0.00 2.38 11.12; Si -4.53 -4.37 9.83; Mo 0.00 -2.18 -11.66; Mo 0.00 2.34 -11.66; Si -2.26 -0.99 11.79; Si 2.27 -0.99 11.79; Si -4.53 -4.48 -10.32; Si -4.53 -2.13 11.12; Si 4.53 2.38 11.12; Mo 0.00 0.13 12.44; Si -2.26 3.53 11.79; Si 2.27 3.53 11.79; Mo -4.53 -2.18 -11.66; Mo 4.53 2.34 -11.66; Si 0.00 0.04 -13.01; Si -2.26 1.32 -12.79; Si 2.27 1.32 -12.79; Mo 0.00 -4.38 12.44; Si -2.26 1.27 12.98; Si 2.27 1.27 12.98; Mo 4.53 0.13 12.45; Si -2.26 -3.20 -12.79; Si 2.27 -3.20 -12.79; Si -2.26 -3.25 12.98; Si 2.27 -3.25 12.98; Si 0.00 -4.48 -13.01; Si 4.53 0.04 -13.01; Mo -4.53 -4.38 12.44; Si 0.00 -2.13 13.79; Si 0.00 2.39 13.79; Mo -2.26 -1.00 -13.87; Mo 2.27 -1.00 -13.87; Si -4.53 -4.48 -13.01; Mo -2.26 3.52 -13.87; Mo 2.27 3.52 -13.87; Si -4.53 -2.13 13.79; Si 4.53 2.39 13.79"}, "run_times": ["relaxations with the learned potential PET-MAD, which propose the guest's sites, 3 runs (81 to 168 atoms): 74 to 224 s each on 16 vCPUs (AMD EPYC).", "r²SCAN relaxation, 7 runs (81 to 168 atoms): 95 to 476 s each on 8 vCPUs (AMD EPYC, Intel Xeon).", "r²SCAN single point, with a search for lower electronic states, in the DFT code, 2 runs (81 atoms): 251 to 431 s each on 8 vCPUs (AMD EPYC).", "r²SCAN single point, with a search for lower electronic states, in the DFT code, 5 runs (81 to 168 atoms): 16 to 55 s each on one H200.", "PBEsol stresses of the perfect crystal, for its lattice, in the DFT code (3 atoms): 20 s on 16 vCPUs (AMD EPYC).", "PBEsol single point, with a search for lower electronic states, in the DFT code, 3 runs (81 atoms): 152 to 170 s each on 8 vCPUs (AMD EPYC).", "RPBE stresses of the perfect crystal, for its lattice, in the DFT code (3 atoms): 19 s on 16 vCPUs (AMD EPYC).", "RPBE single point, with a search for lower electronic states, in the DFT code, 3 runs (81 atoms): 97 to 187 s each on 8 vCPUs (AMD EPYC).", "r²SCAN relaxation, 2 runs (168 atoms): 19 to 23 s each on one H200.", "r²SCAN relaxation, 2 runs (168 to 432 atoms): 25 to 41 s each on one H100.", "r²SCAN single point, with a search for lower electronic states, in the DFT code, 4 runs (81 to 432 atoms): 24 to 80 s each on one H100.", "PBEsol single point, with a search for lower electronic states, in the DFT code, 4 runs (168 atoms): 26 to 31 s each on one H200.", "RPBE single point, with a search for lower electronic states, in the DFT code, 4 runs (168 atoms): 23 to 26 s each on one H200.", "PBEsol single point, with a search for lower electronic states, in the DFT code, 3 runs (81 to 432 atoms): 18 to 45 s each on one H100.", "RPBE single point, with a search for lower electronic states, in the DFT code, 3 runs (81 to 432 atoms): 14 to 47 s each on one H100.", "rev-vdW-DF2 stresses of the perfect crystal, for its lattice, in the DFT code (3 atoms): 36 s on 16 vCPUs (Intel Xeon).", "rev-vdW-DF2 single point, with a search for lower electronic states, in the DFT code (81 atoms): 126 s on 8 vCPUs (AMD EPYC).", "rev-vdW-DF2 single point, with a search for lower electronic states, in the DFT code, 3 runs (81 to 432 atoms): 19 to 54 s each on one H100."]}